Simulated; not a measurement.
{"formula": "Zr6MnIn2", "space_group": "P-62m", "property": "magnetic moments under pressure", "method": {"name": "r²SCAN, from cells of slightly less and more volume with the shape and atoms relaxed, at 0 K", "program": "dft", "known_error": "In our tests of r²SCAN on three strongly magnetic metals, the net moment's fall with pressure was within 12% of the measured one in two of them, but three times too small in YFe₂, and in 29 crystals whose d ln m/d ln V was 1 or more, another meta-GGA found no magnetic order in half, and typically differed by a factor of two in the rest."}, "notes": ["The remaining notes are on the crystal's structure and ground state.", "r²SCAN can give a metal moments that are too large, or that the real one lacks, and can choose the wrong order."], "caution": "The crystal's structure or ground state is in some doubt; see the notes after the results.", "structure": {"cell": {"a": 8.187, "c": 3.431}, "sites": [["Zr", "3f", 0.3734, 0, 0], ["Zr", "3g", 0.7454, 0, 0.5], ["Mn", "1a", 0, 0, 0], ["In", "2d", "1/3", "2/3", 0.5]], "relaxed_in": "r²SCAN", "starting_structure": "a calculated one from the Alexandria database"}, "values": {"log_moment_slope_with_log_volume": 2.92, "hydrostatic_bulk_modulus_GPa": 88.2}, "ground_state": {"method": "r²SCAN", "program": "dft", "energy_above_hull_meV_per_atom": 60, "magnetic_order": "antiferromagnetic"}, "notes_on_the_results": {"notes": ["With 2% less and more volume (steps of 0.02 in ln V), and the shape and atoms relaxed, in the same magnetic order, the pressure changes by +1.82 and −1.71 GPa, which is a bulk modulus of 88.2 GPa. Each 1% of volume changes a by 0.31% and c by 0.39%.", "The integral of the spin density's size, which is 0.74 μB per atom, changes by −6.10% when squeezed and by +5.58% when stretched, so d ln m/d ln V is 2.92.", "The remaining notes are on the crystal's structure and ground state.", "A non-collinear magnetic order, of which none was calculated, is likely to be lower.", "In its magnetic order, a distortion shifts atoms by up to 0.01 Å, which is averaged out in the structure that is given."]}, "run_times": {"this_property": ["r²SCAN relaxation in a fixed cell, 8 runs (18 atoms, 240 k-points, spin-polarised): from 84 s (2 steps) to 3.5 min (4 steps) on 16 vCPUs (AMD EPYC), summing to 16 min."]}}